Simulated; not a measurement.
{"conductor": "IrAl (CsCl type)", "space_group": "Pm-3m (221)", "shape": "a free-standing wire along [100]", "atoms_in_the_bare_cut's_repeat": "Al2Ir2", "nominal_diameter_nm_at_r²SCAN's_lattice": 0.48, "series": ["The wires of IrAl (CsCl type) along [100]"], "about": "The ballistic conductance counts the channels that are open along the current, with the atoms at rest. It's the most that this perfect periodic structure could pass, with ideal contacts, and isn't a resistivity: a real line conducts far less once it's longer than a mean free path, and roughness can scatter its surface's states most.", "method": "Plane-wave PAW DFT in VASP, in r²SCAN, PBEsol and RPBE, at 450 eV, with the datasets Al and Ir, about 11 Å of vacuum and no dipole correction. The structure is r²SCAN's, and in PBEsol and RPBE it's scaled evenly to that method's own bulk volume, without being relaxed again. The self-consistent run, which gives the work function, has a Gaussian smearing of 0.06 eV, and k-points that span 60 Å or more. In its fixed potential we took the bands and their slopes at 75 k-points in r²SCAN, on a mesh that is 10 times as fine near the Fermi level. Our own script then continued each level linearly across its cell of that mesh, found the chemical potential at 300 K, and averaged the number of open channels over the electrons' energies. The bulk's values are calculated likewise, along the same direction. The nominal diameter and cross-section are those of a cylinder that holds the conductor's atoms at the bulk's mean volume for an atom. The excess energy is at 0 K, over as much of the bulk crystal as its atoms make. 1 fΩ m² is 10⁻¹⁵ Ω m², and one quantum is 77.5 µS.", "structure_found_by": "Of the round cuts of about this diameter through the crystal, we took the one that breaks the fewest bonds for its girth and keeps near the formula, by a count of bonds and not by DFT. It keeps r²SCAN's bulk lattice along its axis, in the shortest repeat. PBEsol relaxed all its atoms, both as cut and from a shaken start with no symmetry. The shaken one ended no lower, to within 4 meV, so r²SCAN then relaxed the other. Longer repeats and other packings weren't searched, so it needn't be the lowest form, and a real wire might reconstruct or break up. r²SCAN's relaxation has 0.1 eV of smearing, and k-points that span 40 Å or more. With those it also tried a start with parallel moments and one with mixed signs. The cell is 0.221 eV lower with moments, so it was relaxed again with them, and the other methods start from those. Each method's final run also started from larger moments, whose state is taken, with no further relaxation, if it's over 3 meV lower. r²SCAN was also searched again with its final run's settings, from parallel and mixed moments, and the lowest settled state is taken if it's over 3 meV lower, in that method alone and with no further relaxation. Another magnetic order may be lower still.", "tests": "Our sums gave free electrons' exact conductance within 1% in one, two and three dimensions, but they can miscount at a node or a small gap, usually upwards, unless the mesh there is very fine. Several metals' bulk conductances are within about 1% of those that a second code, our DFT code, gave by another method, and CoSi's and CuAl2's within 3%. A finer mesh moved most tested bulks' by at most about 1%. In six wires, of Cu, Ru, Mo, NiAl, CoSi and NbAs, a cutoff of 600 eV, 5 Å more vacuum or denser k-points in the self-consistent run moved r²SCAN's conductance by at most 1.3%, its excess energy by 0.2% and its work function by 0.09 eV (2%). Two other settings matter more. ", "lab_check": "The conductance hasn't been checked against measurements. The work functions missed our check, on 24 clean faces of ten elements, in films of 1.5 nm or more, against Derry, Kern and Worth's recommended values (as arXiv:1902.07811 quotes them). On average r²SCAN's were 0.28 eV (5.9%) off, PBEsol's 0.20 eV (4.2%) and RPBE's 0.41 eV (8.7%), mostly too low, where our mark was 5%. Their changes between faces were 38 to 43% off, against a mark of 35%, though about 89% had the right sign.", "doubts": ["Some of these results are doubtful; see the notes after them."], "results": {"r²SCAN": {"ballistic_conductance_along": {"[100]": {"in_quanta_of_2e2_over_h": 2.0, "per_area_of_the_cross_section_per_fOhm_m2": 0.864, "the_bulk's_per_fOhm_m2": 0.322, "over_the_bulk's": 2.68, "quanta_with_the_chemical_potential_shifted_by_eV": {"-0.2": 2.0, "-0.1": 2.0, "+0.1": 2.0, "+0.2": 1.98}, "percent_in_the_up_spin": 50, "conductivity_over_the_bulk's_if_all_states_had_one_lifetime": 3.43}}, "density_of_states_at_the_chemical_potential_per_eV_and_atom_of_the_conductor": 0.218, "the_bulk's_density_of_states": 0.181, "work_function_eV": 4.19, "excess_energy_eV_per_atom": 1.933, "excess_energy_per_nominal_surface_J_m2": 2.76, "moments_in_the_atoms'_spheres_muB": {"least": -0.02, "most": 0.47, "sum": 0.9}}, "PBEsol": {"lengths_scaled_by": 0.9989, "ballistic_conductance_along": {"[100]": {"in_quanta_of_2e2_over_h": 2.28, "per_area_of_the_cross_section_per_fOhm_m2": 0.988, "the_bulk's_per_fOhm_m2": 0.343, "over_the_bulk's": 2.88, "quanta_with_the_chemical_potential_shifted_by_eV": {"-0.2": 2.0, "-0.1": 2.0, "+0.1": 2.49, "+0.2": 2.5}, "percent_in_the_up_spin": 44, "conductivity_over_the_bulk's_if_all_states_had_one_lifetime": 2.95}}, "density_of_states_at_the_chemical_potential_per_eV_and_atom_of_the_conductor": 0.562, "the_bulk's_density_of_states": 0.194, "work_function_eV": 4.27, "excess_energy_eV_per_atom": 2.027, "excess_energy_per_nominal_surface_J_m2": 2.9, "moments_in_the_atoms'_spheres_muB": {"least": -0.01, "most": 0.42, "sum": 0.82}}, "RPBE": {"lengths_scaled_by": 1.0122, "ballistic_conductance_along": {"[100]": {"in_quanta_of_2e2_over_h": 2.06, "per_area_of_the_cross_section_per_fOhm_m2": 0.869, "the_bulk's_per_fOhm_m2": 0.345, "over_the_bulk's": 2.52, "quanta_with_the_chemical_potential_shifted_by_eV": {"-0.2": 1.99, "-0.1": 2.0, "+0.1": 2.43, "+0.2": 2.48}, "percent_in_the_up_spin": 49, "conductivity_over_the_bulk's_if_all_states_had_one_lifetime": 3.04}}, "density_of_states_at_the_chemical_potential_per_eV_and_atom_of_the_conductor": 0.339, "the_bulk's_density_of_states": 0.21, "work_function_eV": 4.08, "excess_energy_eV_per_atom": 1.667, "excess_energy_per_nominal_surface_J_m2": 2.32, "moments_in_the_atoms'_spheres_muB": {"least": -0.01, "most": 0.45, "sum": 0.88}}, "PBEsol+SOC": {"no_result": "It's magnetic in PBEsol, and we added spin–orbit coupling only where there are no moments."}}, "agreement_on_the_conductance_per_area": {"[100]": {"range_across_methods_as_percent_of_their_mean": 14, "it_is": "above the bulk's in every method"}}, "inside_the_wire": {"about": "In r²SCAN. The shares of the conductance along [100] weigh each state by its projections on the atoms' spheres, which favour d orbitals.", "a_bond_joins_atoms_of_the_ideal_cut_within_A": 3.11, "percent_of_the_bulk's_bonds_lost": 50, "mean_change_in_a_bond's_length_percent": -4.0, "widest_distance_across_between_nuclei_A": 2.9, "percent_of_atoms_that_lost_a_bond": 100, "percent_of_the_conductance_on_those": 100}, "structure_in_r²SCAN": {"repeat_A": [[2.994, 0.0, 0.0]], "currents'_directions": {"[100]": [1.0, 0.0, 0.0]}, "atoms_A": [["Ir", 0.0, 3.5, 4.595], ["Al", 1.497, 4.789, 6.062], ["Al", 1.497, 2.211, 6.062], ["Ir", 0.0, 3.5, 7.53]], "their_moments_muB": [0.49, -0.01, -0.01, 0.49]}, "notes_on_the_results": {"doubts": ["It has moments in r²SCAN, unlike the bulk in these runs. r²SCAN tends to overestimate a metal's moments, so they may be too large or spurious."]}, "run_times": ["r²SCAN relaxation of a bulk crystal, in VASP, 2 runs (2 atoms): 14 to 30 s each on 16 vCPUs (AMD EPYC, Intel Xeon).", "r²SCAN bands of a bulk crystal, in VASP (2 atoms): 259 s on 16 vCPUs (AMD EPYC).", "PBEsol relaxation of a bulk crystal, in VASP, 2 runs (2 atoms): 6 to 9 s each on 16 vCPUs (AMD EPYC, Intel Xeon).", "PBEsol bands of a bulk crystal, in VASP (2 atoms): 107 s on 16 vCPUs (AMD EPYC).", "RPBE relaxation of a bulk crystal, in VASP, 2 runs (2 atoms): 5 to 11 s each on 16 vCPUs (Intel Xeon).", "RPBE bands of a bulk crystal, in VASP (2 atoms): 81 s on 16 vCPUs (AMD EPYC).", "PBEsol bands with spin–orbit coupling of a bulk crystal, in VASP (2 atoms): 202 s on 16 vCPUs (Intel Xeon).", "PBEsol relaxation of a wire, in VASP, 2 runs (4 atoms): 25 to 35 s each on 16 vCPUs (AMD EPYC).", "r²SCAN relaxation of a wire, in VASP, 2 runs (4 atoms): 95 to 120 s each on 16 vCPUs (AMD EPYC).", "r²SCAN single point of a wire, in VASP, 5 runs (4 atoms): 58 to 107 s each on 16 vCPUs (AMD EPYC, Intel Xeon).", "r²SCAN bands of a wire, in VASP (4 atoms): 553 s on 16 vCPUs (Intel Xeon).", "r²SCAN single point of a bulk crystal, in VASP (2 atoms): 49 s on 16 vCPUs (Intel Xeon).", "PBEsol bands of a wire, in VASP (4 atoms): 170 s on 16 vCPUs (AMD EPYC).", "PBEsol single point of a wire, in VASP (4 atoms): 71 s on 16 vCPUs (Intel Xeon).", "PBEsol single point of a bulk crystal, in VASP (2 atoms): 24 s on 16 vCPUs (Intel Xeon).", "RPBE bands of a wire, in VASP (4 atoms): 172 s on 16 vCPUs (Intel Xeon).", "RPBE single point of a wire, in VASP (4 atoms): 31 s on 16 vCPUs (Intel Xeon).", "RPBE single point of a bulk crystal, in VASP (2 atoms): 24 s on 16 vCPUs (Intel Xeon)."]}